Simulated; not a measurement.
{"formula": "Ti3GaCN", "space_group": "P-3m1", "property": "Bader charges", "method": {"name": "r²SCAN, with Bader's analysis of the density", "program": "our DFT code", "known_error": "In our tests on over 100 crystals, our DFT code's and VASP's mean charges of an element differed by 0.01 e in the median, and by about 0.3 e at most, in perchlorates, where our DFT code's match a calculation with all the electrons."}, "notes": ["Sites are numbered by element in the order of the structure's list, and are given only where an element's atoms differ by 0.05 e or more.", "A Bader charge is not an oxidation state: in a salt it's usually smaller, and in an alloy it also counts how the atoms share the space.", "Our own script averages the atoms' charges, and gives any maximum of the density on a bond between two like atoms of a non-metal or metalloid to those atoms.", "Electrons between the atoms, as in an electride, count as an atom's unless the density has a maximum there."], "structure": {"cell": {"a": 3.05, "c": 18.082}, "sites": [["Ti", "1a", 0, 0, 0], ["Ti", "1b", 0, 0, 0.5], ["Ti", "2d", "1/3", "2/3", 0.1279], ["Ti", "2d", "1/3", "2/3", 0.3687], ["Ga", "2c", 0, 0, 0.2473], ["C", "2d", "1/3", "2/3", 0.5716], ["N", "2d", "1/3", "2/3", 0.9313]], "relaxed_in": "r²SCAN", "starting_structure": "a calculated one from the Open Quantum Materials Database"}, "values": {"mean_charges_e": {"Ti": 1.59, "Ga": -0.97, "C": -1.95, "N": -1.87}, "charges_of_unlike_sites_e": {"Ti1": 1.73, "Ti2": 1.74, "Ti3": 1.5, "Ti4": 1.54}, "mean_basin_volumes_Å3": {"Ti": 9.0, "Ga": 21.6, "C": 12.6, "N": 11.5}}, "ground_state": {"method": "r²SCAN", "program": "our DFT code", "energy_above_hull_meV_per_atom": 14, "magnetic_order": "none"}, "run_times": {"this_property": ["Our DFT code, r²SCAN single point with Bader charges (12 atoms, 768 k-points): 29 s on 4 vCPUs (AMD EPYC)."]}}